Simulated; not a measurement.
{"formula": "C11H16O2", "space_group": "P2_1", "property": "effective masses", "method": {"name": "r²SCAN+rVV10 without spin–orbit coupling or phonons, as the bare bands' conductivity masses, averaged over each edge's carriers at 300 K", "program": "The DFT code and BoltzTraP2 26.3.1"}, "notes": ["A carrier's mass is the harmonic mean over directions.", "The distance to the next band is the least at one k-point, among the states within 0.1 eV of the edge.", "A density-of-states mass gives the effective density of states at 300 K, and can lie under the conductivity mass where a band isn't parabolic.", "Values are capped at 50 mₑ. A heavier mass is only rough, and the interpolation's noise can make it far too light.", "Coordinates of k are in the reciprocal axes of the conventional cell.", "The remaining notes are on the crystal's structure and ground state.", "In a crystal of molecules, the gap in r²SCAN+rVV10 was typically 35 to 45% narrower than by G₀W₀ in our tests."], "structure": {"cell": {"a": 5.294, "b": 7.099, "c": 12.258, "beta": 91.19}, "sites": [["C", "2a", 0.0282, 0, 0.1108], ["C", "2a", 0.071, 0.2342, 0.4202], ["C", "2a", 0.1297, 0.0374, 0.3731], ["C", "2a", 0.194, 0.1433, 0.1733], ["C", "2a", 0.2768, 0.549, 0.2753], ["C", "2a", 0.2964, 0.0446, 0.2748], ["C", "2a", 0.3095, 0.3426, 0.4403], ["C", "2a", 0.4031, 0.4767, 0.3759], ["C", "2a", 0.401, 0.2177, 0.1], ["C", "2a", 0.4416, 0.555, 0.1765], ["C", "2a", 0.4267, 0.8683, 0.8499], ["H", "2a", 0.0255, 0.7109, 0.503], ["H", "2a", 0.0493, 0.4687, 0.6493], ["H", "2a", 0.0456, 0.566, 0.9639], ["H", "2a", 0.0577, 0.8106, 0.6343], ["H", "2a", 0.0709, 0.2582, 0.1984], ["H", "2a", 0.1301, 0.4512, 0.8413], ["H", "2a", 0.1411, 0.8781, 0.0878], ["H", "2a", 0.227, 0.951, 0.4343], ["H", "2a", 0.2754, 0.8993, 0.9066], ["H", "2a", 0.3271, 0.6043, 0.1071], ["H", "2a", 0.3103, 0.2732, 0.0254], ["H", "2a", 0.3342, 0.8132, 0.776], ["H", "2a", 0.4267, 0.2951, 0.5089], ["H", "2a", 0.4122, 0.1607, 0.8059], ["H", "2a", 0.4046, 0.0268, 0.61], ["H", "2a", 0.4839, 0.5977, 0.9248], ["O", "2a", 0.0561, 0.6005, 0.2729], ["O", "2a", 0.5028, 0.9684, 0.2761]], "relaxed_in": "r²SCAN+rVV10", "starting_structure": "a measured one from the Crystallography Open Database"}, "values": {"electron_mass_mₑ": 9.6, "electron_masses_by_direction_mₑ": {"along b": 5.7, "along a": 7.8, "along c": "over 50"}, "electron_density_of_states_mass_mₑ": 12, "effective_density_of_conduction_states_at_300_K_per_cm3": 1.1e+21, "conduction_bottom_at": "near k = (0.5, 0.43, 0)", "distance_to_the_next_conduction_band_eV": 0.0, "hole_mass_mₑ": 18, "hole_masses_by_direction_mₑ": {"at 7° from the normal to the bc plane": 11, "at 7° from c": 25, "along b": 27}, "hole_density_of_states_mass_mₑ": 10, "effective_density_of_valence_states_at_300_K_per_cm3": 8.3e+20, "valence_top_at": "zone-boundary point k = (0.5, 0, −0.5)", "distance_to_the_next_valence_band_eV": 0.0}, "ground_state": {"method": "r²SCAN+rVV10", "program": "dft", "energy_above_hull_meV_per_atom": 150, "magnetic_order": "none"}, "notes_on_the_results": {"notes": ["Electrons, whose edge lies at a point near k = (0.5, 0.43, 0): 5.66 mₑ along b, 7.78 along a and 170 along c, with a harmonic mean of 9.65. Their density-of-states mass, with all bands and valleys, is 12.2 mₑ. At the edge's own wavevector, the next band lies 0.01 eV higher. Among the states within 0.1 eV of the edge, that vertical distance falls to zero.", "The remaining notes are on the crystal's structure and ground state.", "Its volume ends 6% smaller than in the measured structure from which it began. The calculation leaves out thermal and zero-point expansion."], "on_the_method": {"known_error": "We have no test on crystals of molecules or on bands as narrow as its electrons' and holes', whose masses depend strongly on the functional, and whose real carriers often hop as small polarons."}}, "run_times": {"this_property": ["r²SCAN+rVV10 single point with band energies, 6 runs (58 atoms, 24 k-points): from 12 s (bands at 1 k-point) to 1.7 min (bands at 320 k-points) on 16 vCPUs (Intel Xeon), summing to 5.1 min.", "BoltzTraP2, band interpolation and Boltzmann transport (58 atoms, 6 bands, 325 irreducible k-points): 4 s on 4 vCPUs (AMD EPYC).", "Together these used 82 vCPU-minutes."]}}